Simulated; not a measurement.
{"formula": "Ag7SbSe6", "space_group": "R3", "property": "orbital make-up of the electronic states", "method": {"name": "r²SCAN, with Löwdin's projections of the states", "program": "our DFT code", "known_error": "In our tests on 61 crystals, our DFT code and VASP agreed within 0.05 eV on a centre and 1 point on a share nine times in ten, but another choice of orbitals often changes a share by 10 to 60% of itself, and typically moves a centre by 0.1 eV, or by 0.3 for an early metal's d and 0.7 for a metal's p."}, "notes": ["Our DFT code projects the states on free atoms' orbitals, made orthogonal by Löwdin's method, and our own script averages over energy, so counts and shares are approximate.", "A shell's centre is the mean energy of the middle 80% of its filled states, over all its element's atoms, and its marks are the means around their 10% and 90% points. Its count includes its share of the bonds, so a formally empty shell has one too.", "Energies are from the Fermi level, and states are counted down to −12 eV, or −17 for Sb 5s, Sb 5p and Se 4p. A shell may have gaps between its marks, so its centre is a mean and needn't be a level. Weight in a distant band can pull a mark far out, and the centre too.", "Densities of states are of both spins, and are converged to about 5%, except beside narrow peaks and in dips. Those at the Fermi level are averaged over about 0.1 eV, so beside a steep edge they take in its tail.", "The rest of the states lies in shells that aren't named, such as most elements' outer s, or in no orbital, as between the atoms. Most metals' empty p shells aren't projected on, so their neighbours' counts and shares take in part of that weight.", "These states are calculated without spin–orbit coupling, which would split Sb 5p and Se 4p.", "The remaining notes are on the crystal's structure and ground state.", "r²SCAN puts Cu's and Ag's filled d levels too high, so such a compound's gap is typically 0.6 to 1.1 eV too narrow, and can close."], "caution": "Some of these results are doubtful; see the notes after them.", "structure": {"cell": {"a": 7.367, "c": 20.168}, "sites": [["Ag", "3a", 0, 0, 0], ["Ag", "9b", 0.0027, 0.2387, 0.8851], ["Ag", "9b", 0.1019, 0.6718, 0.1258], ["Sb", "3a", 0, 0, 0.6697], ["Se", "9b", 0.0016, 0.6047, 0.9267], ["Se", "9b", 0.0636, 0.3306, 0.7478]], "relaxed_in": "r²SCAN", "starting_structure": "a calculated one from the Alexandria database"}, "values": {"filled_shells": {"Ag 4d": {"electrons_per_atom": 9.8, "centre_eV": -3.83, "lower_mark_eV": -5.0, "upper_mark_eV": -2.4}, "Sb 5s": {"electrons_per_atom": 1.6, "centre_eV": -9.68, "lower_mark_eV": -14.1, "upper_mark_eV": -4.4}, "Sb 5p": {"electrons_per_atom": 2.5, "centre_eV": null, "lower_mark_eV": null, "upper_mark_eV": -1.8}, "Se 4p": {"electrons_per_atom": 4.7, "centre_eV": -2.69, "lower_mark_eV": -5.4, "upper_mark_eV": -0.4}}, "states_at_the_fermi_level_per_eV_per_atom": 0.069, "mean_states_per_eV_per_atom_in_ranges_from_the_fermi_level": {"−1.5 to 0 eV": 0.7, "−0.3 to 0 eV": 0.59, "0 to 0.3 eV": 0.036, "0 to 1.5 eV": 0.098}, "shares_at_the_fermi_level_percent": {"Se 4p": 72, "Ag 4d": 22, "Sb 5s": 1, "Sb 5p": 1, "the rest": 5}, "states_at_the_fermi_level_per_eV_per_atom_of_its_element": {"Ag 4d": 0.03, "Sb 5s": 0.007, "Sb 5p": 0.006, "Se 4p": 0.12}}, "ground_state": {"method": "r²SCAN", "program": "our DFT code", "energy_above_hull_meV_per_atom": 57, "magnetic_order": "none"}, "notes_on_the_results": {"notes": ["Part of Sb 5p lies far down, among the s bands, which pull its lower mark down to −13.1 eV, and can pull its centre too, which comes out at −5.26 eV, so neither is given as a value.", "Averaged over about 0.1 eV, the curve that gives the ranges' means has 0.153 at its own Fermi level, so the figures at the Fermi level depend much on how the states are smeared and sampled.", "Within 1.5 eV of the Fermi level the density of states, per eV and atom and averaged over about 0.1 eV, is highest (0.87) at −0.80 eV. Unaveraged, it is under 0.002, as in a gap or a very light band, from about +0.70 to +1.40 eV."]}, "run_times": {"this_property": ["Our DFT code, r²SCAN single point with density of states (14 atoms, 6×6×6 k-mesh, 11×11×11 k-mesh for the density of states): 85 s on 16 vCPUs (AMD EPYC)."]}}